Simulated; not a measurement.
{"formula": "CoSi2", "space_group": "Fm-3m", "property": "relaxed structure and ground state", "method": {"name": "PBE+D3", "program": "dft", "in_general": "The crystal is relaxed with density functional theory in a plane-wave PAW code, using PBE+D3, with spin. That is PBE, a GGA functional, with the D3(BJ) correction for dispersion forces. DFT starts from a learned potential's guess (PET-MAD or PET-OMat) where that lies near the starting structure, and from the starting structure too where the guess goes far. A few collinear magnetic orders are tried wherever a moment survives, and the relaxation keeps the starting symmetry unless such an order lowers it. All this is at 0 K, for perfectly ordered crystals, without zero-point energy, spin–orbit coupling or a Hubbard U."}, "values": {"volume_Å3_per_atom": 12.43, "density_g_per_cm3": 5.12, "formation_energy_eV_per_atom": -0.567, "band_gap_eV": 0.0, "magnetic_order": "none"}, "structure": {"cell": {"a": 5.304}, "sites": [["Co", "4a", 0, 0, 0], ["Si", "8c", 0.25, 0.25, 0.25]], "relaxed_in": "PBE+D3", "starting_structure": "a measured one from the Crystallography Open Database", "before_relaxation": {"space_group": "Fm-3m", "cell": {"a": 5.365}, "sites": [["Co", "4a", 0, 0, 0], ["Si", "8c", 0.25, 0.25, 0.25]]}}, "measured": ["Measured at an unlisted temperature: a = 5.365 Å (Comptes Rendus Hebdomadaires des Seances de l'Academie des Sciences 231, 626, 1950; COD 1008148). The relaxed volume is 3.4% smaller."], "notes_on_the_results": {"notes": ["Relaxed CoSi₂: space group Fm-3m, 3 atoms in the primitive cell, 12.43 Å³ per atom, 5.12 g/cm³", "Neighbours: Co has 8 Si at 2.30 Å [cube]. Si has 4 Co at 2.30 Å and 6 Si at 2.65 Å. The shortest Co–Co distance is 3.75 Å.", "Formation energy: −0.567 eV per atom, from ferromagnetic hcp Co (space group P6_3/mmc) and Si (space group Fd-3m).", "Magnetism: no moments. No lower state came from starting with parallel spins.", "Band gap (PBE+D3): none, so it is a metal. The density of states at the Fermi level, averaged over about 0.1 eV, is 0.33 per eV per atom."]}, "run_times": {"this_calculation": ["PBE+D3 single point, 4 runs (3 atoms): from 1 s (6×6×6 k-mesh, spin-polarised) to 2 s (1,024 k-points, spin-polarised, light settings) on 4 vCPUs (AMD EPYC), summing to 5 s.", "PBE+D3 relaxation, 2 runs (3 atoms): 5 s (18×18×18 k-mesh, 4 steps) and 7 s (1,024 k-points, 5 steps) on 4 vCPUs.", "PBE+D3 single point with band energies (3 atoms, 11×11×11 k-mesh, bands at 182 k-points): 1 s on 4 vCPUs (AMD EPYC).", "s-dftd3, D3 dispersion energies at several volumes (3 atoms): 1 s on 4 vCPUs (AMD EPYC).", "Together these used 76 vCPU-seconds."]}}